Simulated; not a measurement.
{"formula": "CoF2", "space_group": "Fm-3m", "property": "surface energy and band edges", "of": {"face": "(1 1 1)", "termination": "F, with Co at 0.72 Å beneath it as cut"}, "method": {"name": "r²SCAN+U (U = 2.3 eV on Co) on a slab, with HSE06 for the band edges that are marked so", "program": "dft", "known_error": "Magnets with a gap are untested, and on ten faces of other crystals ionisation energies were on average 0.8 eV too low in r²SCAN and 0.4 eV off in HSE06, and up to 1.7 and 1.1 too low. No slab in those tests had a U."}, "notes": ["The slab was started in the crystal's magnetic order, and no other was tried at the face.", "The band edges are the crystal's own, and leave out the face's states in the gap.", "The moments are sizes, for each element's outermost atoms, however deep those lie. Each is within a sphere whose radius is about 0.4 of its atom's shortest bond, so a change in that bond at the face changes the value by that alone.", "The cut breaks 18.6 Co–F (2.16 Å) bonds per nm², for the two new faces together.", "In the slab's middle, the orbitals that have a U started from the crystal's own filling. Near its faces they went on from a thinner slab's, which had started from that too. The free atoms were slightly shaken. The outer ions' other fillings weren't searched, and one may lie lower.", "The slab is bare and stoichiometric. A learned potential (PET-OMat) chose its cut and starting positions, from which r²SCAN+U relaxed it, with its middle held. A reconstruction may have been missed.", "The remaining notes are on the crystal's structure and ground state.", "In our tests on five chlorides and bromides, the gap in r²SCAN with a U was up to 1.5 eV too narrow. We have tested no fluoride, whose gap may be several eV too narrow.", "r²SCAN+U can choose the wrong magnetic order, or give one to a crystal that really has none."], "caution": "Some of these results are doubtful; see the notes after them.", "values": {"surface_energy_J_per_m2": 0.51, "ionisation_energy_eV": 7.75, "electron_affinity_eV": 3.05, "ionisation_energy_hse06_eV": 8.21, "electron_affinity_hse06_eV": 2.55, "gap_at_face_eV": 4.55, "empty_surface_states_below_conduction_bottom_eV": 0.15, "tensile_surface_stress_averaged_over_directions_N_per_m": 3.3, "outer_atoms_move_out_from_slab_middle_A": {"F": 0.03}, "moment_within_spheres_of_topmost_atoms_μB": {"Co": 2.7}, "their_moment_within_spheres_in_the_crystal_μB": {"Co": 2.71}}, "structure": {"cell": {"a": 4.982}, "sites": [["Co", "4a", 0, 0, 0], ["F", "8c", 0.25, 0.25, 0.25]], "relaxed_in": "r²SCAN+U (U = 2.3 eV on Co)", "starting_structure": "a calculated one from the Materials Cloud three-dimensional crystals database, as copied in the data set Massive Atomic Diversity", "slab": {"atoms": 72, "thickness_A": 17.3, "surface_cell": {"a": 6.1, "b": 7.04, "gamma": 90.0}}}, "ground_state": {"method": "r²SCAN+U", "program": "dft", "energy_above_hull_meV_per_atom": 36, "magnetic_order": "antiferromagnetic"}, "notes_on_the_results": {"notes": ["Relaxed in a learned potential, the crystal itself gains a little by distorting, which may have lowered this surface energy by up to 0.04 J/m².", "In HSE06 the crystal and the slab may have their open shells in different states, so its band edges are less sure.", "The remaining notes are on the crystal's structure and ground state.", "The crystal lies 36 meV per atom above another structure of this formula, a measured one (COD 2103614) in space group P4_2/mnm."]}, "run_times": {"this_property": ["The learned potential PET-OMat, first guess at the structure, which DFT may not use (12 atoms): 9 s on 4 vCPUs (AMD EPYC).", "The learned potential PET-OMat, screening and relaxations of candidate slabs, 4 runs: from 8 s (at most 96 atoms) to 2.2 min (at most 96 atoms, 6 faces) on 16 vCPUs, summing to 5.2 min.", "r²SCAN+U relaxation in a fixed cell, 11 runs (spin-polarised): from 15 s (12 atoms, 112 k-points, 5 steps) to 33 min (168 atoms, 6 k-points, cell with vacuum, 12 steps) on 16 vCPUs (Intel Xeon), summing to 69 min.", "r²SCAN+U single point, 3 runs (spin-polarised): from 11 s (12 atoms, 112 k-points) to 52 s (36 atoms, 4 k-points, cell with vacuum) on 4 vCPUs (Intel Xeon), summing to 76 s.", "r²SCAN+U single point, 12 runs (spin-polarised): from 17 s (12 atoms, 132 k-points) to 7.6 min (168 atoms, 6 k-points, cell with vacuum) on 16 vCPUs (Intel Xeon), summing to 29 min.", "r²SCAN+U single point with band energies, 4 runs (spin-polarised, cell with vacuum): from 3.0 min (60 atoms, 16 k-points, bands at 20 k-points) to 27 min (168 atoms, 6 k-points, bands at 17 k-points) on 16 vCPUs (Intel Xeon), summing to 57 min.", "r²SCAN+U single point with band energies (12 atoms, 75 k-points, bands at 1 k-point, spin-polarised): 7 s on 4 vCPUs (Intel Xeon).", "HSE06 single point with band energies (12 atoms, 75 k-points, bands at 5 k-points, spin-polarised): 26 s on 16 vCPUs (AMD EPYC).", "HSE06 single point, 2 runs (4 k-points, spin-polarised, cell with vacuum): 16 min (36 atoms) and 25 min (48 atoms) on 16 vCPUs (Intel Xeon).", "HSE06 single point, 2 runs (108 atoms, 2 k-points, spin-polarised, cell with vacuum): 72 min to 3.2 h each on 32 vCPUs (Intel Xeon).", "Together these used 195 vCPU-hours.", "These runs were for 4 cuts of its faces together."]}}